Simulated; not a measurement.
{"formula": "HfBeSi", "space_group": "P6_3/mmc", "property": "phonon spectrum", "method": {"name": "harmonic phonons by finite displacements in r²SCAN", "program": "The DFT code for the forces and phonopy 4.13 for the interpolation, with our own scripts for the force constants and sums", "known_error": "In our tests on crystals that r²SCAN makes metals without moments, the entropy at 298 K was typically 2% from the measured one and at worst 13% too low (13 crystals), the highest optical frequency at Γ, without any longitudinal shift, typically 4% and at worst 14% (14), and the zone's boundary wasn't tested."}, "notes": ["The force constants are from frozen waves at 8 distinct wavevectors, on a superlattice that is at least 14 Å across.", "The electrons are smeared by 0.15 eV, which weakens any anomaly that comes from the Fermi surface.", "The sums over the modes are given whether or not the crystal survives to each temperature, and leave out anharmonicity, thermal expansion and the electrons' part.", "The k-points can move a metal's low modes far: in our tests a denser mesh raised one by half in one metal, and made a large imaginary one real in another.", "An instability that the Fermi surface causes between the calculated wavevectors could be missed, as could a weak one to a uniform strain.", "The Debye temperature is that of a Debye spectrum with the same mean frequency, and can lie far from the usual one, which rests on the sound waves.", "The dispersion's lines are in the reciprocal axes of the conventional cell, and run from Γ up to the wave that doubles the primitive cell. A point with * is interpolated, which is least sure for the lowest branches, and can make a real mode imaginary.", "The values leave out spin–orbit coupling."], "structure": {"cell": {"a": 3.697, "c": 7.098}, "sites": [["Hf", "2a", 0, 0, 0], ["Be", "2c", "1/3", "2/3", 0.25], ["Si", "2d", "1/3", "2/3", 0.75]], "relaxed_in": "r²SCAN", "starting_structure": "a calculated one from the Materials Project"}, "values": {"has_imaginary_modes": false, "highest_frequency_cm-1": 726, "optical_frequencies_at_gamma_cm-1": [132, 132, 150, 279, 279, 291, 298, 302, 302, 370, 374, 690, 690, 692, 692], "frequencies_at_zone_boundary_cm-1": {"A": [90, 90, 90, 90, 111, 111, 291, 291, 291, 291, 306, 306, 374, 374, 698, 698, 698, 698], "M": [93, 119, 135, 143, 144, 156, 280, 290, 296, 305, 381, 386, 424, 425, 685, 692, 702, 712], "L": [116, 116, 133, 133, 146, 146, 285, 285, 301, 301, 382, 382, 425, 425, 688, 688, 708, 708]}, "dispersion_cm-1": {"(ζ, 0, 0)": {"ζ = 0": [0, 0, 0, 132, 132, 150, 279, 279, 291, 298, 302, 302, 370, 374, 690, 690, 692, 692], "ζ = 1/8*": [48, 52, 74, 124, 134, 150, 282, 297, 298, 300, 303, 317, 374, 376, 690, 693, 696, 698], "ζ = 1/4": [88, 97, 109, 117, 139, 152, 288, 293, 297, 307, 356, 360, 378, 384, 687, 700, 703, 706], "ζ = 3/8*": [97, 112, 131, 132, 143, 155, 284, 290, 296, 308, 380, 387, 404, 406, 684, 700, 704, 709], "ζ = 1/2": [93, 119, 135, 143, 144, 156, 280, 290, 296, 305, 381, 386, 424, 425, 685, 692, 702, 712]}, "(ζ, ζ, 0)": {"ζ = 0": [0, 0, 0, 132, 132, 150, 279, 279, 291, 298, 302, 302, 370, 374, 690, 690, 692, 692], "ζ = 1/6*": [100, 110, 110, 122, 133, 153, 295, 298, 299, 307, 368, 369, 382, 383, 683, 697, 708, 710], "ζ = 1/4": [105, 122, 123, 131, 142, 154, 297, 304, 306, 309, 384, 385, 408, 411, 670, 675, 718, 720], "ζ = 1/3*": [108, 108, 130, 130, 151, 154, 299, 299, 312, 320, 385, 385, 420, 420, 660, 660, 722, 726], "ζ = 1/2": [93, 119, 135, 143, 144, 156, 280, 290, 296, 305, 381, 386, 424, 425, 685, 692, 702, 712]}, "(0, 0, ζ)": {"ζ = 0": [0, 0, 0, 132, 132, 150, 279, 279, 291, 298, 302, 302, 370, 374, 690, 690, 692, 692], "ζ = 1/8*": [24, 24, 32, 129, 129, 147, 280, 280, 293, 299, 302, 302, 370, 374, 691, 691, 693, 693], "ζ = 1/4*": [48, 48, 62, 121, 121, 140, 283, 283, 298, 299, 299, 301, 371, 375, 694, 694, 695, 695], "ζ = 3/8*": [70, 70, 89, 107, 107, 128, 287, 287, 296, 296, 303, 304, 372, 375, 696, 696, 697, 697], "ζ = 1/2": [90, 90, 90, 90, 111, 111, 291, 291, 291, 291, 306, 306, 374, 374, 698, 698, 698, 698]}}, "density_of_states": {"bin_width_cm-1": 40, "percent_of_modes": [0, 1, 12, 20, 0, 0, 0, 23, 2, 14, 6, 0, 0, 0, 0, 0, 3, 18, 1]}, "mean_frequency_cm-1": 348, "mean_frequency_by_element_cm-1": {"Hf": 131, "Be": 554, "Si": 358}, "debye_temperature_of_the_mean_frequency_K": 667, "widest_gap_cm-1": 235, "branch_groups": [{"branches": 6, "range_cm-1": [0, 156], "kinetic_energy_percent": {"Hf": 96}}, {"branches": 8, "range_cm-1": [279, 425], "kinetic_energy_percent": {"Si": 66, "Be": 32}}, {"branches": 4, "range_cm-1": [660, 726], "kinetic_energy_percent": {"Be": 86, "Si": 14}}], "zero_point_energy_meV_per_atom": 64.7, "vibrational_free_energy_meV_per_atom": {"50 K": 64, "100 K": 63, "200 K": 53, "298 K": 35, "600 K": -55, "1000 K": -230}, "vibrational_entropy_J_per_K_mol_atoms": {"50 K": 1.3, "100 K": 5.3, "200 K": 13.7, "298 K": 20.7, "600 K": 35.7, "1000 K": 47.8}, "isochoric_heat_capacity_J_per_K_mol_atoms": {"50 K": 3.4, "100 K": 8.6, "200 K": 15.6, "298 K": 19.3, "600 K": 23.1, "1000 K": 24.3}, "isochoric_specific_heat_at_298_K_J_per_g_K": 0.268, "mean_on_site_force_constant_N_per_m": {"Hf": 201, "Be": 178, "Si": 239}, "rms_displacement_along_one_axis_at_298_K_Å": {"Hf": 0.056, "Be": 0.075, "Si": 0.06}, "rms_displacement_along_one_axis_at_0_K_Å": {"Hf": 0.028, "Be": 0.062, "Si": 0.044}, "rms_displacement_by_axis_at_298_K_Å": {"Hf": {"c": 0.051, "perpendicular to c": 0.058}, "Be": {"c": 0.088, "perpendicular to c": 0.067}, "Si": {"c": 0.067, "perpendicular to c": 0.057}}}, "ground_state": {"method": "r²SCAN", "program": "dft", "energy_above_hull_meV_per_atom": 0, "magnetic_order": "none"}, "notes_on_the_results": {"notes": ["The zone's boundary is listed only where a wave doubles the cell. The softest mode there has 89% of its kinetic energy on Hf, and moves the atoms mostly perpendicular to c. Hf moves furthest."]}, "run_times": {"this_property": ["r²SCAN single point (6 atoms, 1,536 k-points): 7 s on 4 vCPUs (AMD EPYC).", "r²SCAN single point, 27 runs: from 29 s (6 atoms, 1,536 k-points) to 2.6 min (24 atoms, 384 k-points) on 16 vCPUs, summing to 32 min.", "phonopy, phonon spectrum and thermal properties from given force constants (6 atoms): 2 s on 4 vCPUs (AMD EPYC).", "phonopy, phonon density of states from given force constants (6 atoms): 2 s on 4 vCPUs (AMD EPYC).", "phonopy, phonon dispersion from given force constants (6 atoms): 2 s on 4 vCPUs (AMD EPYC).", "Together these used 8.6 vCPU-hours."]}}